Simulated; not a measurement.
{"formula": "Ti3GeC2", "space_group": "P6_3/mmc", "property": "the optical frequencies, with the atoms that move in each", "method": {"name": "lattice dynamics at Γ, starting from the crystal as relaxed in BEEF-vdW", "program": "VASP 6.6.1", "run_in": "BEEF-vdW", "as_run": ["VASP calculated the vibrations at Γ from displacements in BEEF-vdW, for the relaxed crystal."], "in_general": "The harmonic frequencies at the zone centre of the primitive cell are calculated in the ground state's own method and magnetic order, for a metal or an insulator. They leave out the longitudinal shift, anharmonicity and the rest of the zone, so they can't show that a crystal is stable. Against 15 or more crystals' measurements, r²SCAN's and HSE06's highest frequency was typically 2 or 3% off, more if soft. Our DFT code gives the force constants, or VASP the forces on displaced atoms, from which our own scripts take them. The scripts impose the crystal's symmetry and the acoustic sum rule, and find the modes."}, "notes": ["VASP calculated the vibrations at Γ from displacements in BEEF-vdW, for the relaxed crystal."], "values": {"lowest_optical_vibration_at_Γ_in_cm⁻¹": 82, "highest_vibration_at_Γ_without_the_longitudinal_shift_in_cm⁻¹": 655}, "structure": {"cell": {"a": 3.098, "c": 17.887}, "sites": [["Ti", "2a", 0, 0, 0], ["Ti", "4f", "1/3", "2/3", 0.1323], ["Ge", "2b", 0, 0, 0.25], ["C", "4f", "1/3", "2/3", 0.5716]], "relaxed_in": "BEEF-vdW", "starting_structure": "a calculated one from the Materials Project"}, "notes_on_the_results": {"notes": ["Optical vibrations at Γ in cm⁻¹, each with the element that has the largest share of its kinetic energy: 82 (×2, 86% Ti), 88 (×2, 89% Ge), 121 (×2, 69% Ge), 128 (86% Ti), 152 (74% Ge), 180 (×2, 93% Ti), 181 (×2, 83% Ti), 234 (66% Ge), 266 (94% Ti), 268 (×2, 99% Ti), 270 (×2, 100% Ti), 294 (71% Ti), 390 (98% Ti), 398 (93% Ti), 550 (84% C), 555 (84% C), 605 (×2, 93% C), 608 (×2, 93% C), 608 (×2, 86% C), 608 (×2, 86% C), 648 (95% C), 655 (94% C).", "Each element's frequency in cm⁻¹, if one of its atoms moved in every primitive cell, all in step, with the other atoms held, as a root mean square over sites and directions: Ti 274, Ge 143 and C 576. That leaves out the forces between an atom and its own copies, the nearest 3.1 Å away, so an atom that moved alone could be far faster. The root mean square of all the frequencies at Γ, with the three acoustic ones as zero, is 389 cm⁻¹."]}, "run_times": {"this_calculation": ["VASP, BEEF-vdW forces in one displaced cell for Γ phonons, 7 runs (12 atoms, 768 k-points): 4.9 to 12 min each on 16 vCPUs (AMD EPYC), summing to 69 min."]}}